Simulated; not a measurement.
{"material": "ZrNI on BiTeI", "family": "stacked monolayers of unlike semiconductors", "design": {"first": "BiTeI", "second": "ZrNI"}, "what": "The band offsets of one monolayer on another. The barrier for an electron is the second sheet's conduction edge less the first's, and for a hole the first's valence edge less the second's. Where a sheet's two faces are of different elements, the one named last faces the other sheet. A polar sheet's free structure may be given either way up. No sheet's stability was tested. Structures are Cartesian, in Å.", "method": "The programs are VASP 6.6.1 (our patched build r9) and our DFT code, both without spin polarisation. Each free sheet is relaxed in r²SCAN+rVV10 in VASP, within its structure type, after a rough relaxation in PBEsol. Its band edges against the vacuum are from HSE06 in VASP, plus a shift by spin–orbit coupling. Its r²SCAN edges, which are given for comparison, are also VASP's, without the coupling. For BiTeI, the spin–orbit shift is the difference between HSE06's bands with and without the coupling, in our DFT code. That sheet's bands are then interpolated onto a finer k-mesh, with the help of r²SCAN's bands with the coupling, also from our DFT code. The rise in the vacuum level across BiTeI is from HSE06 in VASP, plus what the coupling adds to it in our DFT code's HSE06. For ZrNI, the spin–orbit shift is from r²SCAN in VASP. A slightly strained common cell gives the spacing, the binding and the dipole that joining makes, which is added to the offsets. The stack is relaxed in r²SCAN+rVV10 in VASP, with no dipole correction. Its binding and dipole are from single points in r²SCAN+rVV10 in our DFT code, with a dipole correction and without spin–orbit coupling. The common cell stands for a twisted or incommensurate stack, on which the spacing and binding depend. The sheets' mixing of states and screening of each other are left out, as are excitons, and an alloy is one ordered cell. The check against measurements used only VASP, with spin–orbit shifts from r²SCAN, so the steps in our DFT code are untested against measurement.", "check_against_measurements": {"summary": "No barrier for electrons was scored against a measurement in this family. Five between dichalcogenides of Mo, W or Pt were missed by 0.07 eV on average (Baranowski 2017, Li 2021, Catanzaro 2023, Zhao 2024, Zhang 2025). The one that was found for another sheet, from MoS₂ into BN, is converted from two measurements for holes that disagree (Xing 2020, Huberich 2026), and the calculation is 1.3 eV under their mean. The barrier for holes failed its check, mostly through doubtful measurements that it missed by up to 2.8 eV, as from WSe₂ into SnS₂ (Zribi 2019). It was 0.4 to 0.5 eV too small into BN from three dichalcogenides (Ulstrup 2019, Sushko 2020, Magorrian 2022), and 0.4 too large from MoSe₂ into PbI₂ (Xiao 2020). From WS₂ into GaS it is 0.97 eV, against 0.58 for stoichiometric GaS and 0.92 for a sulphur-poor film (Lu 2021). The least change below is a guess from those misses. No binding energy was checked.", "properties": {"barrier for electrons": {"bar": "unchecked", "least_change_taken_as_resolved": "0.6 eV"}}, "failed": {"barrier for holes": "an error in a change of 1.12 eV, against a bar of 0.35 and 1.07 for predicting no change, mostly through three doubtful measurements among nine"}}, "caution": "Some of these results are doubtful; see the notes after them.", "first": {"name": "BiTeI", "formula": "BiTeI", "structure_type": "octahedra, like CdI₂", "edges_against_the_facing_vacuum_eV": {"r2SCAN": {"valence": -6.195, "conduction": -4.311}, "HSE06": {"valence": -6.44, "conduction": -4.316}, "HSE06_with_spin_orbit_shift": {"valence": -6.296, "conduction": -5.323}}, "edges_in_this_cell's_zone": ["0.24 Å⁻¹ from Γ", "0.07 Å⁻¹ from Γ"], "gap_eV": 0.974, "least_direct_gap_eV": 1.144, "vacuum_rise_from_far_to_facing_side_eV": 0.572, "before_relaxing": {"symbols": ["I", "Bi", "Te"], "cell": [[4.3043, 0.0, 0.0], [-2.15215, 3.727633, 0.0], [0.0, 0.0, 17.378938]], "positions": [[0.0, 2.485089, 7.0], [0.0, 0.0, 8.698362], [2.15215, 1.242544, 10.378938]]}, "relaxed": {"symbols": ["I", "Bi", "Te"], "cell": [[4.355657, 0.0, 0.0], [-2.177829, 3.77211, 0.0], [0.0, 0.0, 17.788384]], "positions": [[-0.0, 2.51474, 7.0], [-0.0, 0.0, 9.077752], [2.177829, 1.25737, 10.788384]]}}, "second": {"name": "ZrNI", "formula": "ZrNI", "structure_type": "like β-ZrNCl", "edges_against_the_facing_vacuum_eV": {"r2SCAN": {"valence": -5.432, "conduction": -4.397}, "HSE06": {"valence": -5.728, "conduction": -4.191}, "HSE06_with_spin_orbit_shift": {"valence": -5.343, "conduction": -4.175}}, "edges_in_this_cell's_zone": ["Γ", "K"], "gap_eV": 1.168, "least_direct_gap_eV": 2.398, "vacuum_rise_from_far_to_facing_side_eV": -0.0, "before_relaxing": {"symbols": ["I", "Zr", "N", "N", "Zr", "I"], "cell": [[3.62, 0.0, 0.0], [-1.81, 3.135012, 0.0], [0.0, 0.0, 21.206068]], "positions": [[1.81, 1.045004, 7.0], [0.0, 0.0, 9.303034], [-0.0, 2.090008, 9.753034], [0.0, 0.0, 11.453034], [-0.0, 2.090008, 11.903034], [1.81, 1.045004, 14.206068]]}, "relaxed": {"symbols": ["I", "Zr", "N", "N", "Zr", "I"], "cell": [[3.727446, 0.0, 0.0], [-1.863723, 3.228063, 0.0], [0.0, 0.0, 20.955264]], "positions": [[1.863723, 1.076021, 7.0], [0.0, -0.0, 9.203664], [0.0, 2.152042, 9.609057], [0.0, -0.0, 11.346207], [0.0, 2.152042, 11.7516], [1.863723, 1.076021, 13.955264]]}}, "alignment": "type II, with electrons in BiTeI and holes in ZrNI, 0.05 eV apart", "barriers_from_first_into_second_eV": {"electron": 1.118, "hole": -0.924}, "stack": {"principal_strains": [[-0.0059, -0.0059], [0.006, 0.006]], "spacing_A": 3.778, "rigid_binding_meV_per_A2": 12.34, "rise_of_second_sheet_by_the_dipole_eV": -0.03, "before_relaxing": {"symbols": ["I", "Bi", "Te", "I", "Bi", "Te", "I", "Bi", "Te", "I", "Zr", "N", "N", "Zr", "I", "I", "Zr", "N", "N", "Zr", "I", "I", "Zr", "N", "N", "Zr", "I", "I", "Zr", "N", "N", "Zr", "I"], "cell": [[7.499689, 0.0, 0.0], [3.749844, 6.494921, 0.0], [0.0, 0.0, 28.415648]], "positions": [[6.24974, 2.164974, 10.788384], [7.499689, 4.329948, 8.710632], [4.999792, 4.329948, 7.0], [2.499896, 0.0, 10.788384], [3.749844, 2.164974, 8.710632], [1.249948, 2.164974, 7.0], [2.499896, 4.329948, 10.788384], [0.0, 0.0, 8.710632], [4.999792, 0.0, 7.0], [2.184922, 1.252487, 21.415648], [2.184922, 3.417461, 19.211984], [4.059844, 2.334974, 18.806591], [2.184922, 3.417461, 17.069441], [4.059844, 2.334974, 16.664048], [2.184922, 1.252487, 14.460384], [5.934766, 1.252487, 21.415648], [5.934766, 3.417461, 19.211984], [7.809689, 2.334974, 18.806591], [5.934766, 3.417461, 17.069441], [7.809689, 2.334974, 16.664048], [5.934766, 1.252487, 14.460384], [4.059844, 4.499948, 21.415648], [0.31, 0.17, 19.211984], [5.934766, 5.582434, 18.806591], [0.31, 0.17, 17.069441], [5.934766, 5.582434, 16.664048], [4.059844, 4.499948, 14.460384], [7.809689, 4.499948, 21.415648], [4.059844, 0.17, 19.211984], [9.684611, 5.582434, 18.806591], [4.059844, 0.17, 17.069441], [9.684611, 5.582434, 16.664048], [7.809689, 4.499948, 14.460384]]}, "relaxed": {"symbols": ["I", "Bi", "Te", "I", "Bi", "Te", "I", "Bi", "Te", "I", "Zr", "N", "N", "Zr", "I", "I", "Zr", "N", "N", "Zr", "I", "I", "Zr", "N", "N", "Zr", "I", "I", "Zr", "N", "N", "Zr", "I"], "cell": [[7.499689, 0.0, 0.0], [3.749844, 6.494921, 0.0], [0.0, 0.0, 28.526007]], "positions": [[6.252048, 2.172944, 10.804825], [7.498928, 4.329929, 8.726302], [4.998154, 4.330167, 7.000174], [2.501683, -0.006379, 10.810379], [3.749787, 2.165546, 8.721819], [8.750015, 2.163826, 7.000028], [9.995002, 4.329313, 10.813534], [4.3e-05, 4.7e-05, 8.721205], [5.000438, 0.001562, 7.0], [2.184999, 1.252711, 21.525925], [2.185517, 3.418184, 19.324613], [4.059767, 2.335197, 18.923902], [2.184987, 3.418209, 17.191056], [4.059826, 2.333484, 16.78919], [2.182766, 1.258491, 14.589609], [5.934798, 1.252867, 21.525954], [5.935614, 3.418169, 19.324703], [7.80978, 2.335223, 18.924375], [5.935392, 3.417324, 17.191006], [7.809778, 2.33351, 16.788985], [5.932281, 1.246007, 14.596304], [4.059806, 4.50021, 21.525914], [0.310912, 0.170502, 19.324877], [5.934591, 5.5826, 18.924274], [0.310654, 0.169413, 17.191319], [5.934846, 5.580883, 16.788351], [4.06473, 4.500585, 14.584603], [7.809724, 4.500243, 21.526007], [4.060416, 0.17039, 19.324711], [9.684458, 5.583304, 18.924475], [4.059188, 0.168862, 17.190951], [9.684656, 5.580983, 16.788796], [7.807718, 4.499677, 14.57827]]}}, "notes_on_the_results": {"warnings": ["Whatever its alignment is said to be, the junction has next to no gap, by HSE06's or r²SCAN's edges or at the k-points of the strained stack. Electrons can then cross between the sheets, which the stack's coarse k-mesh counts badly, so the dipole, the barriers and the type of alignment are unreliable."]}, "run_times": ["HSE06 bands of a free sheet in our DFT code, on 12×12 k-points (3 atoms): 35 s on 16 vCPUs (Intel Xeon).", "HSE06 bands of a free sheet with spin–orbit coupling in our DFT code, on 12×12 k-points (3 atoms): 598 s on 16 vCPUs (Intel Xeon).", "r²SCAN bands of a free sheet with spin–orbit coupling in our DFT code, on 24×24 k-points (3 atoms): 79 s on 16 vCPUs (Intel Xeon).", "single point in r²SCAN+rVV10, in our DFT code, 3 runs (9 to 33 atoms): 15 to 28 s each on 8 vCPUs (AMD EPYC, Intel Xeon)."]}